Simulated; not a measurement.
{"formula": "C16H24O6", "space_group": "P-1", "property": "electric field gradients and quadrupole couplings", "method": {"name": "r²SCAN+rVV10", "program": "dft", "known_error": "In our tests on 74 crystals, 83 quadrupole couplings of various elements lay typically 10% from the measured ones, and within 25% four times in five, though small ones can be far off."}, "notes": ["The gradients are for atoms at rest. Vzz is the tensor's principal value of largest size. A coupling is the size of eQVzz/h, for the isotope's tabulated quadrupole moment Q (Stone, IAEA, INDC(NDS)-0833, 2021). A site's number counts its element's sites in the structure's order.", "Our tests had no ²H. Where water or a CH₃, NH₃ or NH₄ group turns, a measured coupling is an average, and can be far smaller.", "The remaining notes are on the crystal's structure and ground state.", "In a crystal of molecules, the gap in r²SCAN+rVV10 was typically 35 to 45% narrower than by G₀W₀ in our tests."], "caution": "Some of these results are doubtful; see the notes after them.", "values": {"sites": {"C1": {"Vzz_1e21_V_per_m2": -3.71, "asymmetry": 0.54}, "C2": {"Vzz_1e21_V_per_m2": 0.51, "asymmetry": 0.26}, "C3": {"Vzz_1e21_V_per_m2": 0.65, "asymmetry": 0.18}, "C4": {"Vzz_1e21_V_per_m2": 0.71, "asymmetry": 0.83}, "C5": {"Vzz_1e21_V_per_m2": -0.47, "asymmetry": 0.62}, "C6": {"Vzz_1e21_V_per_m2": -3.22, "asymmetry": 0.84}, "C7": {"Vzz_1e21_V_per_m2": 5.04, "asymmetry": 0.05}, "C8": {"Vzz_1e21_V_per_m2": 0.61, "asymmetry": 0.19}, "H1": {"Vzz_1e21_V_per_m2": 2.79, "asymmetry": 0.03, "isotope": "2H", "quadrupole_coupling_size_MHz": 0.193, "highest_NQR_line_MHz": 0.146}, "H2": {"Vzz_1e21_V_per_m2": 2.8, "asymmetry": 0.03, "isotope": "2H", "quadrupole_coupling_size_MHz": 0.193, "highest_NQR_line_MHz": 0.146}, "H3": {"Vzz_1e21_V_per_m2": 2.51, "asymmetry": 0.18, "isotope": "2H", "quadrupole_coupling_size_MHz": 0.174, "highest_NQR_line_MHz": 0.138}, "H4": {"Vzz_1e21_V_per_m2": 2.66, "asymmetry": 0.01, "isotope": "2H", "quadrupole_coupling_size_MHz": 0.184, "highest_NQR_line_MHz": 0.139}, "H5": {"Vzz_1e21_V_per_m2": 2.7, "asymmetry": 0.04, "isotope": "2H", "quadrupole_coupling_size_MHz": 0.187, "highest_NQR_line_MHz": 0.142}, "H6": {"Vzz_1e21_V_per_m2": 2.78, "asymmetry": 0.03, "isotope": "2H", "quadrupole_coupling_size_MHz": 0.192, "highest_NQR_line_MHz": 0.146}, "H7": {"Vzz_1e21_V_per_m2": 2.69, "asymmetry": 0.08, "isotope": "2H", "quadrupole_coupling_size_MHz": 0.186, "highest_NQR_line_MHz": 0.143}, "H8": {"Vzz_1e21_V_per_m2": 2.82, "asymmetry": 0.03, "isotope": "2H", "quadrupole_coupling_size_MHz": 0.195, "highest_NQR_line_MHz": 0.147}, "H9": {"Vzz_1e21_V_per_m2": 2.63, "asymmetry": 0.04, "isotope": "2H", "quadrupole_coupling_size_MHz": 0.182, "highest_NQR_line_MHz": 0.138}, "H10": {"Vzz_1e21_V_per_m2": 2.76, "asymmetry": 0.03, "isotope": "2H", "quadrupole_coupling_size_MHz": 0.19, "highest_NQR_line_MHz": 0.144}, "H11": {"Vzz_1e21_V_per_m2": 2.71, "asymmetry": 0.09, "isotope": "2H", "quadrupole_coupling_size_MHz": 0.187, "highest_NQR_line_MHz": 0.145}, "H12": {"Vzz_1e21_V_per_m2": 2.84, "asymmetry": 0.02, "isotope": "2H", "quadrupole_coupling_size_MHz": 0.196, "highest_NQR_line_MHz": 0.148}, "O1": {"Vzz_1e21_V_per_m2": 12.9, "asymmetry": 0.41, "Vzz_axis": "at 54° to the line to its nearest atom, an H", "isotope": "17O", "quadrupole_coupling_size_MHz": 7.99, "highest_NQR_line_MHz": 2.32}, "O2": {"Vzz_1e21_V_per_m2": -12.4, "asymmetry": 0.48, "Vzz_axis": "at 86° to its shortest bond (to C)", "isotope": "17O", "quadrupole_coupling_size_MHz": 7.68, "highest_NQR_line_MHz": 2.21}, "O3": {"Vzz_1e21_V_per_m2": 15.2, "asymmetry": 0.36, "Vzz_axis": "at 32° to its shortest bond (to C)", "isotope": "17O", "quadrupole_coupling_size_MHz": 9.4, "highest_NQR_line_MHz": 2.75}}}, "structure": {"cell": {"a": 6.064, "b": 7.204, "c": 9.967, "alpha": 95.27, "beta": 102.37, "gamma": 116.08}, "sites": [["C", "2i", 0.0133, 0.1468, 0.1103], ["C", "2i", 0.1131, 0.3456, 0.6224], ["C", "2i", 0.15, 0.8919, 0.0188], ["C", "2i", 0.1828, 0.048, 0.1414], ["C", "2i", 0.2607, 0.2216, 0.6536], ["C", "2i", 0.2928, 0.7754, 0.0367], ["C", "2i", 0.416, 0.2963, 0.8067], ["C", "2i", 0.432, 0.2459, 0.5574], ["H", "2i", -0.0109, 0.329, 0.6904], ["H", "2i", -0.0059, 0.2915, 0.5133], ["H", "2i", 0.0787, 0.6593, 0.8149], ["H", "2i", 0.1234, 0.0534, 0.6366], ["H", "2i", 0.1505, 0.975, 0.2319], ["H", "2i", 0.2456, 0.5142, 0.6378], ["H", "2i", 0.2976, 0.2726, 0.8786], ["H", "2i", 0.3219, 0.2088, 0.4476], ["H", "2i", 0.3814, 0.176, 0.1783], ["H", "2i", 0.4138, 0.5915, 0.4188], ["H", "2i", 0.4465, 0.5357, 0.1696], ["H", "2i", 0.4814, 0.858, 0.4297], ["O", "2i", 0.0391, 0.281, 0.2207], ["O", "2i", 0.2782, 0.6429, 0.9416], ["O", "2i", 0.4431, 0.8214, 0.167]], "relaxed_in": "r²SCAN+rVV10", "starting_structure": "a measured one from the Crystallography Open Database"}, "ground_state": {"method": "r²SCAN+rVV10", "program": "dft", "energy_above_hull_meV_per_atom": 135, "magnetic_order": "none"}, "notes_on_the_results": {"notes": ["By Löwdin's projections, O1's p orbital along the axis of Vzz holds 1.36 electrons, and the two across it 1.73 each on average; O2's p orbital along the axis of Vzz holds 1.78 electrons, and the two across it 1.51 each on average; O3's p orbital along the axis of Vzz holds 1.28 electrons, and the two across it 1.71 each on average. These counts move charge from anions to cations, so they compare only between sites with like neighbours, and to about 0.03 electron. In our tests such counts followed large changes of a gradient, but not always those of about 10%.", "Where the asymmetry is near 1, Vzz's sign and axis say little.", "The remaining notes are on the crystal's structure and ground state.", "Its volume ends 11% smaller than in the measured structure from which it began. The calculation leaves out thermal and zero-point expansion."]}, "run_times": {"this_property": ["r²SCAN+rVV10 single point with electric field gradients (46 atoms, 120 k-points): 15 s on 16 vCPUs (AMD EPYC).", "r²SCAN+rVV10 single point (46 atoms, 120 k-points): 22 s on 16 vCPUs (AMD EPYC).", "Together these used 9.9 vCPU-minutes."]}}